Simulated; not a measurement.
{"formula": "Hf2ZrNiPd3As4", "space_group": "Pm", "property": "relaxed structure and formation energy", "method": {"name": "r²SCAN", "program": "dft", "known_error": "On compounds other than oxides and halides in our tests, it missed measured formation enthalpies by 0.06 eV per atom and volumes by 1.6% on average. Its competing phases and elements may have used any of our builds. Put on one zero, their energies agreed within 0.13 meV per atom in nine of ten, but about one magnetic run in fifty ended in another state."}, "notes": ["A learned potential took the relaxation's first steps, and DFT finished it. No distortion of lower symmetry was looked for, except any that an order of spins or orbitals brings, so the crystal may be unstable against one.", "The values with spin–orbit coupling rest on a further run, with no atom moved. All the others leave it out.", "The hull is built from a list of measured and predicted phases of these elements, in the same method. Most of those were relaxed by a learned potential and then loosely by DFT, which in a few left the potential's cell as it was.", "In our tests the cohesive energies of 22 transition metals missed by 0.4 eV per atom on average, and a compound carries its elements' errors in proportion.", "The states at the Fermi level are averaged over about 0.1 eV.", "A label such as Hf1 counts that element's sites, in the structure's order.", "The formation energy is relative to hcp Hf, ω-Zr (lower in r²SCAN than its usual form), ferromagnetic fcc Ni, fcc Pd (ferromagnetic in r²SCAN, unlike the real metal; the moments lower that metal by about 10 meV per Pd atom) and black As (not its usual form).", "Our list of phases has no other structure of this formula, so none was compared."], "values": {"formation_energy_eV_per_atom": -0.851, "energy_above_hull_meV_per_atom": 18, "cohesive_energy_eV_per_atom": 5.11, "band_gap_eV": 0.0, "states_at_fermi_level_per_eV_per_atom": 0.09, "unenhanced_sommerfeld_coefficient_mJ_per_K2_per_mol_of_atoms": 0.21, "density_g_per_cm3": 9.67, "volume_Å3_per_atom": 17.57, "magnetic_order": "none", "formation_energy_with_spin_orbit_eV_per_atom": -0.848, "band_gap_with_spin_orbit_eV": 0.0, "states_at_fermi_level_with_spin_orbit_per_eV_per_atom": 0.09, "dimensions_of_bonding": 3, "is_polar": true, "nearest_neighbours_Å": {"Ni–As": 2.4, "Pd–As": 2.5, "Hf–As": 2.59, "Zr–As": 2.75}, "neighbours": {"Hf1": "5 As (1 at 2.59, 2 at 2.71 and 2 at 2.77 Å), 4 Pd (1 at 3.00, 2 at 3.01 and 1 at 3.25 Å), 2 Ni at 3.08 Å and 2 Hf at 3.39 and 3.45 Å", "Hf2": "5 As (2 at 2.72, 1 at 2.78 and 2 at 2.83 Å), 4 Pd (1 at 2.85, 2 at 2.98 and 1 at 3.24 Å), 2 Ni at 2.93 Å, 2 Hf at 3.39 and 3.45 Å and 2 Zr at 3.52 Å [1 more As at 3.77 Å]", "Zr": "5 As (2 at 2.75, 1 at 2.84 and 2 at 2.88 Å), 1 Ni at 2.87 Å, 5 Pd (2 at 2.92, 2 at 2.98 and 1 at 3.18 Å) and 2 Hf at 3.52 Å [1 more As at 3.76 Å]", "Ni": "4 As (1 at 2.40, 2 at 2.50 and 1 at 2.58 Å), 2 Pd at 2.72 Å, 1 Zr at 2.87 Å and 4 Hf (2 at 2.93 and 2 at 3.08 Å) [NiAs₄ tetrahedron, angles 99 to 116°]", "Pd1": "4 As (2 at 2.50, 1 at 2.51 and 1 at 2.60 Å), 2 Ni at 2.72 Å, 2 Hf at 2.85 and 3.25 Å and 2 Zr at 2.92 Å [PdAs₄ tetrahedron, angles 100 to 115°]", "Pd2": "4 As (1 at 2.51, 2 at 2.59 and 1 at 2.65 Å), 2 Pd at 2.91 Å, 2 Zr at 2.98 Å and 2 Hf at 3.00 and 3.24 Å [PdAs₄ tetrahedron, angles 93 to 122°]", "Pd3": "4 As (2 at 2.50, 1 at 2.54 and 1 at 2.73 Å), 2 Pd at 2.91 Å, 4 Hf (2 at 2.98 and 2 at 3.01 Å) and 1 Zr at 3.18 Å [PdAs₄ tetrahedron, angles 91 to 119°]", "As1": "4 Pd (2 at 2.50, 1 at 2.51 and 1 at 2.65 Å), 2 Zr at 2.75 Å and 1 Hf at 2.78 Å", "As2": "2 Ni at 2.50 Å, 2 Pd at 2.51 and 2.60 Å, 1 Hf at 2.59 Å and 2 Zr at 2.88 Å", "As3": "3 Pd (2 at 2.50 and 1 at 2.54 Å), 1 Ni at 2.58 Å and 4 Hf (2 at 2.71 and 2 at 2.83 Å)", "As4": "1 Ni at 2.40 Å, 3 Pd (2 at 2.59 and 1 at 2.73 Å), 4 Hf (2 at 2.72 and 2 at 2.77 Å) and 1 Zr at 2.84 Å"}, "shortest_distances_of_other_pairs_Å": {"Zr–Zr": 3.88, "Ni–Ni": 3.88}, "lowest_mixture_of_other_formulas": [{"formula": "Hf3Pd4As4", "space_group": "Pm", "share_of_atoms": 0.651, "formation_energy_eV_per_atom": -0.847, "structure_is_from": "OQMD"}, {"formula": "Zr2Ni3As3", "space_group": "Pnma", "share_of_atoms": 0.242, "formation_energy_eV_per_atom": -0.861, "structure_is_from": "OQMD"}, {"formula": "Zr3Pd4As4", "space_group": "Pm", "share_of_atoms": 0.064, "formation_energy_eV_per_atom": -0.934, "structure_is_from": "OQMD"}, {"formula": "ZrAs", "space_group": "P6_3/mmc", "share_of_atoms": 0.026, "formation_energy_eV_per_atom": -1.332, "structure_is_from": "the Materials Project"}, {"formula": "HfPd3", "space_group": "P6_3/mmc", "share_of_atoms": 0.017, "formation_energy_eV_per_atom": -0.881, "structure_is_from": "the Materials Project"}], "energy_above_that_mixture_meV_per_atom": 18}, "structure": {"cell": {"a": 6.56, "b": 3.882, "c": 7.589, "beta": 90.13}, "sites": [["Hf", "1a", 0, 0, 0], ["Hf", "1a", 0.4947, 0, 0.8733], ["Zr", "1b", 0.5731, 0.5, 0.4927], ["Ni", "1b", 0.6656, 0.5, 0.1231], ["Pd", "1a", 0.4095, 0, 0.2411], ["Pd", "1a", 0.8875, 0, 0.616], ["Pd", "1b", 0.1844, 0.5, 0.7416], ["As", "1a", 0.2851, 0, 0.5537], ["As", "1a", 0.8008, 0, 0.2939], ["As", "1b", 0.2768, 0.5, 0.0674], ["As", "1b", 0.7789, 0.5, 0.8221]], "relaxed_in": "r²SCAN", "before_relaxation": {"source": "a calculated one from the Open Quantum Materials Database", "space_group": "Pm", "cell": {"a": 6.586, "b": 3.912, "c": 7.649, "beta": 90.03}, "sites": [["Hf", "1a", 0, 0, 0], ["Hf", "1a", 0.4946, 0, 0.8721], ["Zr", "1b", 0.5727, 0.5, 0.4937], ["Ni", "1b", 0.6699, 0.5, 0.1227], ["Pd", "1a", 0.4099, 0, 0.2402], ["Pd", "1a", 0.8878, 0, 0.617], ["Pd", "1b", 0.1849, 0.5, 0.7417], ["As", "1a", 0.284, 0, 0.5524], ["As", "1a", 0.8031, 0, 0.2952], ["As", "1b", 0.2774, 0.5, 0.0669], ["As", "1b", 0.7794, 0.5, 0.8209]]}}, "notes_on_the_results": {"notes": ["Through its 5 As, Hf1 shares edges with 4 Hf, 2 Ni and 4 Pd, and corners with 4 Hf (Hf–As–Hf 137 to 142°), 4 Zr, 2 Ni and 6 Pd. Through its 5 As, Hf2 shares edges with 4 Hf, 2 Zr, 2 Ni and 4 Pd, and corners with 4 Hf (Hf–As–Hf 137 to 142°) and 8 Pd. Through its 5 As, Zr shares edges with 2 Hf, 2 Zr, 1 Ni and 5 Pd, and corners with 4 Hf, 3 Ni and 5 Pd. Through its 4 As, Ni shares edges with 4 Hf, 1 Zr and 2 Pd, and corners with 2 Hf, 3 Zr, 2 Ni (Ni–As–Ni 102°) and 6 Pd. Through its 4 As, Pd1 shares edges with 2 Hf, 2 Zr and 2 Ni, and corners with 6 Hf and 8 Pd (Pd–As–Pd 102 to 129°). Through its 4 As, Pd2 shares edges with 2 Hf, 2 Zr and 2 Pd, and corners with 6 Hf, 2 Zr, 4 Ni and 4 Pd (Pd–As–Pd 97 to 119°). Through its 4 As, Pd3 shares edges with 4 Hf, 1 Zr and 2 Pd, and corners with 2 Hf, 3 Zr, 2 Ni and 6 Pd (Pd–As–Pd 102 to 129°).", "No lower state came from starting with parallel or opposed spins.", "It has no gap, as the valence and conduction bands overlap, by at least 0.29 eV.", "With spin–orbit coupling it has no gap, as the valence and conduction bands overlap by at least 0.28 eV. Without it there is none, as they overlap by at least 0.29 eV. The two overlaps come from different k-points, so a change in them needn't all be the coupling's."]}, "run_times": {"relaxation_and_ground_state": ["The learned potential PET-OMat, first guess at the structure, which DFT may not use (11 atoms): 12 s on 4 vCPUs (Intel Xeon).", "r²SCAN single point, 5 runs (11 atoms): from 20 s (168 k-points, light settings) to 24 s (192 k-points, light settings) on 4 vCPUs (AMD EPYC), summing to 1.8 min.", "r²SCAN single point, 8 runs: from 9 s (11 atoms, 168 k-points, spin-polarised, light settings) to 71 s (22 atoms, 96 k-points, spin-polarised, light settings) on 16 vCPUs, summing to 5.0 min.", "r²SCAN relaxation (11 atoms, 192 k-points, 6 steps): 35 s on 16 vCPUs (Intel Xeon).", "r²SCAN single point with band energies, 4 runs (11 atoms, 216 k-points): from 14 s (bands at 30 k-points) to 1.8 min (bands at 1,081 k-points) on 16 vCPUs, summing to 3.2 min.", "r²SCAN single point with density of states (11 atoms, 96 k-points, 768-point k-mesh for the density of states): 37 s on 16 vCPUs (AMD EPYC).", "r²SCAN+SOC single point with density of states (11 atoms, 96 k-points, 768-point k-mesh for the density of states): 2.0 min on 16 vCPUs (Intel Xeon).", "r²SCAN+SOC single point with band energies (11 atoms, 96 k-points, bands at 15 k-points): 41 s on 16 vCPUs (Intel Xeon).", "Together these used 3.4 vCPU-hours."]}}